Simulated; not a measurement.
{"what": "The least recoil energy that knocks W off a surface, as in sputtering and in the ion step of plasma atomic layer etching", "surface": "bare tetragonal W₂N(001), of the β-Mo₂N type", "kick": "It's given to the W atom, along the outward normal.", "series": "Other records change the material, its ending, the modifier, its coverage, the kicked atoms or the angle.", "method": "Born–Oppenheimer molecular dynamics in plane-wave PAW DFT, with r²SCAN in VASP, a cutoff of 400 eV and no dipole correction. It has a shifted 2×2 mesh, Gaussian smearing of 0.2 eV, whose free energy it follows, and the PAW files N and W.", "search": "The kicked atoms are given one common velocity, and the rest start still, at 0 K. Velocity Verlet moves them on VASP's forces, with no thermostat and a time step that keeps each move under about 0.1 Å. As bonds stretch, the electrons are solved again from spin-polarised starts, and a lower state is taken. A trial near the threshold then goes back to about where that state became the lower. The energy that it still gains is added to the outward motion of the kicked atoms and their ligands. A trial ends once the leading atom has turned back, or has come clear, with whatever it carries, by 2.5 Å more than the covalent radii's sum and at least 4 Å, or by 0.8 Å less once it's over the whole slab and pulled by under 0.2 eV/Å. One that does neither in 1.6 ps or 700 steps, or that nears the slab's next image, counts as not leaving. One that is clear counts as leaving if it has energy to spare. That is its kinetic energy along the normal, less the binding that remains and the numerical drift of the total energy, of which a hot molecule, or one with atoms that weren't kicked, is charged only its rise's share. The binding comes from the slab and the fragment calculated apart, each neutral and as it stands. Kicks are tried until one that takes it off and one that doesn't lie within 6%. That assumes that a stronger kick never does less, which can fail where the atom runs into others or can take them with it.", "limits": "This is one site and one direction, and counts only the first flight. What leaves is taken to be neutral, and the electrons stay in their lowest state that was found. Their total spin is free to change, which a real flight may be too quick for, and would then cost more. There are no vibrations, which would spread the threshold, and no spin–orbit coupling, which would lower it for a heavy open-shell atom. It isn't the ion energy at which sputtering begins, since an ion passes on only part of its energy, and that has to be turned outwards.", "check_against_measurements": "Three thresholds in r²SCAN were checked against electron-beam damage. A threshold's largest part is the energy to free an atom, which was checked by 24 elements' cohesive energies, without zero-point or spin–orbit terms. In r²SCAN those are a mean of 0.36 eV (6%) off, and the differences between elements 0.51 eV (25%), of which 94% have the right sign. The three thresholds meet the marks that were set beforehand, and those differences miss theirs, of 20%. Neither check has a surface of this sort, so it's unchecked.", "slab": "W₆₄N₃₂, over 146 Å². The slab was cut from the bulk crystal, with 4 atomic layers. The lowest 2 are held at the bulk's places. The best arrangements from annealing with the learned potential PET-MAD-S were at most 0.01 eV lower in DFT. This ordered crystal is a model of the cubic phase, whose N atoms are disordered. A search found a rearranged form of the unmodified surface that r²SCAN+rVV10 puts 5.09 eV a cell lower, which wasn't used. Its lattice is r²SCAN+rVV10's, from our DFT code. Its free atoms were relaxed in r²SCAN in VASP, to a largest force of 0.03 eV/Å.", "threshold_in_r²SCAN": {"no_threshold": "The search was stopped unfinished, for want of computing time. A kick of 9.517 eV took the W off, as W. The threshold may be much lower."}, "the_kicked_atoms": {"about": "In r²SCAN, before the kick. Bonds are judged by distance, up to 1.25 times the covalent radii's sum, but none is counted between a compound's cations, and only one for an H on a non-metal. Bader's charges scatter by about 0.1 e between like atoms.", "kicked_mass_Da": 183.8, "depth_of_the_W_under_the_highest_atom_Å": 0.4, "bonds_to_the_rest_Å": {"W–N": [2.18, 2.18]}, "Bader_charges_e": {"the_kicked_W": 0.59, "mean_of_the_atoms_that_hold_it": {"N": -1.45}}}, "frozen_removal_energy": {"about": "The energy to take the kicked atoms far away with every atom frozen, theirs and the slab's, as single points on the r²SCAN structure. The slab and the free atoms are each neutral, and each the lowest that a few starting spins led to. The other methods start from r²SCAN's electronic states, and only rVV10 has long-range dispersion. Nothing relaxes, so it's more than a desorption energy.", "eV": {"r²SCAN": 9.3, "r²SCAN+rVV10": 9.71, "PBEsol": 10.8, "RPBE": 8.74}, "the_methods": "agree that it costs energy", "spread_eV": 2.06, "spread_%_of_r²SCAN's": 22.2, "moments_in_r²SCAN_μB": {"free W": 6, "the slab that is left": 0.02}, "note": "That is r²SCAN's lowest state of the free atom, but the real one's has 4 unpaired electrons, by ASE's table."}, "trials_in_r²SCAN": [{"kick_eV": 9.517, "outcome": "W leaves", "after_fs": 350, "steps_calculated": 164, "highest_rise_Å": 4.23, "kinetic_energy_along_the_normal_eV": 0.23, "binding_that_remains_eV": 0.17, "spare_eV": 0.07, "gained_by_changes_of_spin_state_eV": 0.03, "drift_of_the_total_energy_%_of_the_kick": -0.1}, {"kick_eV": 10.04, "outcome": "W leaves", "after_fs": 275, "steps_calculated": 137, "highest_rise_Å": 4.26, "kinetic_energy_along_the_normal_eV": 0.73, "binding_that_remains_eV": 0.16, "spare_eV": 0.53, "gained_by_changes_of_spin_state_eV": 0.07, "drift_of_the_total_energy_%_of_the_kick": 0.4}, {"kick_eV": 13.31, "outcome": "W leaves", "after_fs": 177, "steps_calculated": 95, "highest_rise_Å": 4.51, "kinetic_energy_along_the_normal_eV": 3.86, "binding_that_remains_eV": 0.16, "spare_eV": 3.72, "gained_by_changes_of_spin_state_eV": 0.04, "drift_of_the_total_energy_%_of_the_kick": -0.1}], "the_slowest_flight_that_left": {"about": "In r²SCAN, after the kick of 9.517 eV. The rise, the kinetic energy and the pull are along the normal, for the centre of mass of the kicked atoms with any ligands that hung on them, less any that have broken away. Their moment is that within the PAW spheres, which hold only part of it.", "columns": ["fs", "rise_Å", "kinetic_energy_eV", "the_cell's_potential_energy_eV", "pull_back_eV_per_Å", "moment_μB"], "rows": [[16.41, 0.51, 8.32, 1.18, 3.74, 1.06], [36.06, 1.05, 6.29, 3.16, 3.89, 2.4], [55.71, 1.51, 4.37, 5.04, 4.27, 3.0], [83.78, 2.03, 2.42, 6.78, 2.58, 3.83], [117.46, 2.51, 1.51, 7.66, 1.58, 4.11], [165.18, 3.03, 0.84, 8.31, 0.99, 4.37], [224.13, 3.5, 0.47, 8.55, 0.53, 4.5], [308.34, 4.02, 0.28, 8.54, 0.25, 4.56]], "hardest_pull_eV_per_Å": 4.27, "at_a_rise_of_Å": 1.51, "as_W_comes_clear": {"angle_from_the_normal_deg": 1, "kinetic_energy_of_its_sideways_motion_eV": 0.0, "kinetic_energy_of_the_slab_eV": 0.45, "largest_move_of_an_atom_of_the_slab_Å": 0.29}}, "tests_of_the_method": {"The frozen removal energy in r²SCAN on a Γ-centred 3×3 mesh": {"eV": 9.24, "difference_eV": -0.06, "difference_%": -0.6}}, "structure": {"about": "In Å, with atoms counted from 0.", "cell": [[12.103, 0.0, 0.0], [0.0, 12.103, 0.0], [0.0, 0.0, 20.3]], "symbols": ["W", "W", "W", "W", "W", "W", "W", "W", "N", "N", "N", "N", "N", "N", "N", "N", "W", "W", "W", "W", "W", "W", "W", "W", "W", "W", "W", "W", "W", "W", "W", "W", "N", "N", "N", "N", "N", "N", "N", "N", "W", "W", "W", "W", "W", "W", "W", "W", "W", "W", "W", "W", "W", "W", "W", "W", "N", "N", "N", "N", "N", "N", "N", "N", "W", "W", "W", "W", "W", "W", "W", "W", "W", "W", "W", "W", "W", "W", "W", "W", "N", "N", "N", "N", "N", "N", "N", "N", "W", "W", "W", "W", "W", "W", "W", "W"], "positions": [[3.026, 6.051, 2.0], [6.051, 9.077, 2.0], [3.026, 0.0, 2.0], [6.051, 3.026, 2.0], [9.077, 6.051, 2.0], [0.0, 9.077, 2.0], [9.077, 0.0, 2.0], [0.0, 3.026, 2.0], [1.513, 4.538, 2.143], [4.538, 7.564, 2.143], [1.513, 10.59, 2.143], [4.538, 1.513, 2.143], [7.564, 4.538, 2.143], [10.59, 7.564, 2.143], [7.564, 10.59, 2.143], [10.59, 1.513, 2.143], [3.026, 3.026, 2.286], [6.051, 6.051, 2.286], [3.026, 9.077, 2.286], [6.051, 0.0, 2.286], [9.077, 3.026, 2.286], [0.0, 6.051, 2.286], [9.077, 9.077, 2.286], [0.0, 0.0, 2.286], [4.538, 4.538, 3.96], [7.564, 7.564, 3.96], [4.538, 10.59, 3.96], [7.564, 1.513, 3.96], [10.59, 4.538, 3.96], [1.513, 7.564, 3.96], [10.59, 10.59, 3.96], [1.513, 1.513, 3.96], [0.0, 3.026, 4.103], [3.026, 6.051, 4.103], [0.0, 9.077, 4.103], [3.026, 0.0, 4.103], [6.051, 3.026, 4.103], [9.077, 6.051, 4.103], [6.051, 9.077, 4.103], [9.077, 0.0, 4.103], [4.538, 1.513, 4.246], [7.564, 4.538, 4.246], [4.538, 7.564, 4.246], [7.564, 10.59, 4.246], [10.59, 1.513, 4.246], [1.513, 4.538, 4.246], [10.59, 7.564, 4.246], [1.513, 10.59, 4.246], [3.026, 3.026, 6.157], [6.051, 6.051, 6.156], [3.026, 9.077, 6.157], [6.051, 0.0, 6.156], [9.077, 3.025, 6.157], [0.0, 6.051, 6.156], [9.077, 9.077, 6.157], [0.0, 0.0, 6.157], [1.513, 1.513, 6.08], [4.538, 4.539, 6.08], [1.513, 7.564, 6.08], [4.538, 10.59, 6.08], [7.564, 1.513, 6.08], [10.589, 4.538, 6.08], [7.564, 7.564, 6.08], [10.59, 10.59, 6.08], [3.025, 0.0, 6.362], [6.051, 3.026, 6.361], [3.026, 6.051, 6.362], [6.051, 9.077, 6.362], [9.076, 0.0, 6.362], [0.0, 3.026, 6.362], [9.077, 6.052, 6.361], [0.0, 9.078, 6.362], [4.539, 1.513, 7.978], [7.564, 4.539, 7.977], [4.539, 7.564, 7.977], [7.564, 10.59, 7.978], [10.59, 1.513, 7.977], [1.513, 4.538, 7.977], [10.59, 7.564, 7.977], [1.513, 10.59, 7.978], [0.0, 0.001, 8.378], [3.025, 3.026, 8.379], [0.0, 6.052, 8.378], [3.025, 9.077, 8.379], [6.051, 0.0, 8.377], [9.077, 3.026, 8.379], [6.051, 6.052, 8.377], [9.078, 9.078, 8.378], [4.538, 10.589, 8.088], [7.564, 1.515, 8.088], [4.538, 4.538, 8.088], [7.564, 7.565, 8.088], [10.59, 10.591, 8.088], [1.513, 1.514, 8.088], [10.589, 4.54, 8.088], [1.513, 7.565, 8.088]], "held_atoms": [0, 1, 2, 3, 4, 5, 6, 7, 8, 9, 10, 11, 12, 13, 14, 15, 16, 17, 18, 19, 20, 21, 22, 23, 24, 25, 26, 27, 28, 29, 30, 31, 32, 33, 34, 35, 36, 37, 38, 39, 40, 41, 42, 43, 44, 45, 46, 47], "kicked_atoms": [72], "direction_of_the_kick": [0, 0, 1], "moves_of_over_0.2_Å_by_the_end_of_the_trial_at_9.517_eV": {"W 72": [0.01, -0.01, 4.23], "W 88": [0.26, -0.12, -0.02], "W 89": [0.12, -0.26, -0.02], "W 90": [-0.26, 0.12, -0.02], "W 93": [-0.12, 0.26, -0.02]}}, "run_times": ["r²SCAN relaxation in VASP (96 atoms): 2,080 s on 32 vCPUs (Intel Xeon).", "single point in VASP (r²SCAN), 7 runs (95 to 96 atoms): 364 to 2,798 s each on 32 vCPUs (AMD EPYC, Intel Xeon).", "single points of a free atom or molecule in VASP, in several spin states (r²SCAN) (1 atoms): 588 s on 16 vCPUs (AMD EPYC).", "a leg of a r²SCAN trajectory in VASP, 20 runs (96 atoms): 3,254 to 15,726 s each on 32 vCPUs (AMD EPYC, Intel Xeon).", "single points in VASP (r²SCAN, r²SCAN+rVV10, PBEsol, RPBE), 2 runs (95 to 96 atoms): 778 to 894 s each on 32 vCPUs (AMD EPYC).", "single points of a free atom or molecule in VASP, in several spin states (r²SCAN, r²SCAN+rVV10, PBEsol, RPBE) (1 atoms): 1,094 s on 16 vCPUs (AMD EPYC).", "r²SCAN single point in VASP, with Bader's charges by critic2 (96 atoms): 689 s on 32 vCPUs (AMD EPYC)."]}